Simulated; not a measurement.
{"formula": "Bi8Se7", "space_group": "P-3m1", "property": "electric field gradients and quadrupole couplings", "method": {"name": "r²SCAN+rVV10", "program": "dft", "known_error": "In our tests on 74 crystals, 83 quadrupole couplings of various elements lay typically 10% from the measured ones, and within 25% four times in five, though small ones can be far off."}, "notes": ["The gradients are for atoms at rest. Vzz is the tensor's principal value of largest size. A coupling is the size of eQVzz/h, for the isotope's tabulated quadrupole moment Q (Stone, IAEA, INDC(NDS)-0833, 2021, and for Bi arXiv:2503.19488). A site's number counts its element's sites in the structure's order. The gradients are calculated with harder PAW data than usual, which can change the gradients at elements other than Bi by about a tenth.", "Spin–orbit coupling is left out, which can move the gradients at and beside Bi. In our tests it moved some heavy elements' by next to nothing, and Bi's in Bi₂Se₃ by over half."], "caution": "Some of these results are doubtful; see the notes after them.", "values": {"sites": {"Bi1": {"Vzz_1e21_V_per_m2": 4.22, "asymmetry": 0.0, "Vzz_axis": "along c", "isotope": "209Bi", "quadrupole_coupling_size_MHz": 43.1, "highest_NQR_line_MHz": 7.18}, "Bi2": {"Vzz_1e21_V_per_m2": -3.19, "asymmetry": 0.0, "Vzz_axis": "along c", "isotope": "209Bi", "quadrupole_coupling_size_MHz": 32.6, "highest_NQR_line_MHz": 5.43}, "Bi3": {"Vzz_1e21_V_per_m2": 4.38, "asymmetry": 0.0, "Vzz_axis": "along c", "isotope": "209Bi", "quadrupole_coupling_size_MHz": 44.7, "highest_NQR_line_MHz": 7.45}, "Bi4": {"Vzz_1e21_V_per_m2": -3.53, "asymmetry": 0.0, "Vzz_axis": "along c", "isotope": "209Bi", "quadrupole_coupling_size_MHz": 36.1, "highest_NQR_line_MHz": 6.01}, "Bi5": {"Vzz_1e21_V_per_m2": -3.44, "asymmetry": 0.0, "Vzz_axis": "along c", "isotope": "209Bi", "quadrupole_coupling_size_MHz": 35.1, "highest_NQR_line_MHz": 5.86}, "Bi6": {"Vzz_1e21_V_per_m2": 4.21, "asymmetry": 0.0, "Vzz_axis": "along c", "isotope": "209Bi", "quadrupole_coupling_size_MHz": 43.0, "highest_NQR_line_MHz": 7.16}, "Bi7": {"Vzz_1e21_V_per_m2": -3.34, "asymmetry": 0.0, "Vzz_axis": "along c", "isotope": "209Bi", "quadrupole_coupling_size_MHz": 34.1, "highest_NQR_line_MHz": 5.68}, "Bi8": {"Vzz_1e21_V_per_m2": 4.32, "asymmetry": 0.0, "Vzz_axis": "along c", "isotope": "209Bi", "quadrupole_coupling_size_MHz": 44.1, "highest_NQR_line_MHz": 7.35}, "Bi9": {"Vzz_1e21_V_per_m2": 4.87, "asymmetry": 0.0, "Vzz_axis": "along c", "isotope": "209Bi", "quadrupole_coupling_size_MHz": 49.7, "highest_NQR_line_MHz": 8.29}, "Bi10": {"Vzz_1e21_V_per_m2": -3.76, "asymmetry": 0.0, "Vzz_axis": "along c", "isotope": "209Bi", "quadrupole_coupling_size_MHz": 38.4, "highest_NQR_line_MHz": 6.4}, "Bi11": {"Vzz_1e21_V_per_m2": -2.88, "asymmetry": 0.0, "Vzz_axis": "along c", "isotope": "209Bi", "quadrupole_coupling_size_MHz": 29.4, "highest_NQR_line_MHz": 4.9}, "Bi12": {"Vzz_1e21_V_per_m2": -2.78, "asymmetry": 0.0, "Vzz_axis": "along c", "isotope": "209Bi", "quadrupole_coupling_size_MHz": 28.3, "highest_NQR_line_MHz": 4.72}, "Se1": {"Vzz_1e21_V_per_m2": 4.16, "asymmetry": 0.0}, "Se2": {"Vzz_1e21_V_per_m2": -6.49, "asymmetry": 0.0}, "Se3": {"Vzz_1e21_V_per_m2": 4.32, "asymmetry": 0.0}, "Se4": {"Vzz_1e21_V_per_m2": -3.14, "asymmetry": 0.0}, "Se5": {"Vzz_1e21_V_per_m2": 4.33, "asymmetry": 0.0}, "Se6": {"Vzz_1e21_V_per_m2": -6.51, "asymmetry": 0.0}, "Se7": {"Vzz_1e21_V_per_m2": 4.14, "asymmetry": 0.0}, "Se8": {"Vzz_1e21_V_per_m2": -3.25, "asymmetry": 0.0}, "Se9": {"Vzz_1e21_V_per_m2": -2.89, "asymmetry": 0.0}, "Se10": {"Vzz_1e21_V_per_m2": -2.91, "asymmetry": 0.0}, "Se11": {"Vzz_1e21_V_per_m2": -3.19, "asymmetry": 0.0}}}, "structure": {"cell": {"a": 4.237, "c": 87.811}, "sites": [["Bi", "2c", 0, 0, 0.0685], ["Bi", "2c", 0, 0, 0.1356], ["Bi", "2c", 0, 0, 0.3333], ["Bi", "2c", 0, 0, 0.4004], ["Bi", "2d", "1/3", "2/3", 0.0213], ["Bi", "2d", "1/3", "2/3", 0.0883], ["Bi", "2d", "1/3", "2/3", 0.2861], ["Bi", "2d", "1/3", "2/3", 0.3532], ["Bi", "2d", "1/3", "2/3", 0.4901], ["Bi", "2d", "1/3", "2/3", 0.5571], ["Bi", "2d", "1/3", "2/3", 0.7567], ["Bi", "2d", "1/3", "2/3", 0.8216], ["Se", "1a", 0, 0, 0], ["Se", "2c", 0, 0, 0.1954], ["Se", "2c", 0, 0, 0.265], ["Se", "2c", 0, 0, 0.4603], ["Se", "2d", "1/3", "2/3", 0.1567], ["Se", "2d", "1/3", "2/3", 0.2263], ["Se", "2d", "1/3", "2/3", 0.4217], ["Se", "2d", "1/3", "2/3", 0.6169], ["Se", "2d", "1/3", "2/3", 0.6964], ["Se", "2d", "1/3", "2/3", 0.8819], ["Se", "2d", "1/3", "2/3", 0.9614]], "relaxed_in": "r²SCAN+rVV10", "starting_structure": "a calculated one from the Materials Project"}, "ground_state": {"method": "r²SCAN+rVV10", "program": "dft", "energy_above_hull_meV_per_atom": 6, "magnetic_order": "none"}, "notes_on_the_results": {"notes": ["At Bi1, a coarser mesh of k-points changes the gradient by 5%.", "At Bi2, a coarser mesh of k-points changes the gradient by 21%.", "At Bi4, a coarser mesh of k-points changes the gradient by 8%.", "At Bi5, a coarser mesh of k-points changes the gradient by 11%.", "At Bi7, a coarser mesh of k-points changes the gradient by 18%.", "At Bi9, a coarser mesh of k-points changes the gradient by 10%.", "At Bi10, a coarser mesh of k-points changes the gradient by 8%.", "By Löwdin's projections, Bi3's p orbital along the axis of Vzz holds 1.03 electrons, and the two across it 1.01 each on average; Bi8's p orbital along the axis of Vzz holds 1.04 electrons, and the two across it 1.01 each on average; Bi9's p orbital along the axis of Vzz holds 1.04 electrons, and the two across it 1.01 each on average. These counts move charge from anions to cations, so they compare only between sites with like neighbours, and to about 0.03 electron. In our tests an imbalance of under 0.2 electron followed the gradient poorly.", "At Se1, Se2, Se3, Se4, Se5, Se6, Se7, Se8, Se9, Se10 and Se11, a coarser mesh of k-points may change the gradient by up to a quarter, or by 0.04 × 10²¹ V/m² where it is small.", "The remaining notes are on the crystal's structure and ground state.", "The ground state's bands, in r²SCAN+rVV10, touch or overlap only slightly, and that functional can close a real gap."]}, "run_times": {"this_property": ["r²SCAN+rVV10 single point with electric field gradients (45 atoms, 144 k-points, 800 eV cutoff): 8.5 min on 32 vCPUs (AMD EPYC).", "r²SCAN+rVV10 single point with electric field gradients (45 atoms, 100 k-points, 800 eV cutoff): 19 min on 16 vCPUs (AMD EPYC).", "r²SCAN+rVV10 single point (45 atoms, 144 k-points): 2.3 min on 16 vCPUs (AMD EPYC).", "Together these used 10 vCPU-hours."]}}